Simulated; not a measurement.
{"material": "amorphous SiO₂/largely crystalline HfO₂ with an oxide layer of 75% Pb and 25% Cs", "family": "dipole layers between amorphous silica and largely crystalline hafnia", "design": {"dopant": "Cs", "codopant": "Pb", "share": 75}, "added_cations_1e14_per_cm2": {"Cs": 1.81, "Pb": 5.44}, "method": "Learned potentials made this structure. NEP89 quenched the two films, and PET-MAD relaxed them, and then, with every mass set to 25 u, melted the middle of the stack at 5000 K, held it at 3200 K for 4.5 ps, cooled it to 1400 K in 9 ps and then to 100 K, and relaxed it. r²SCAN at 500 eV (PAW, Γ point, dipole correction) then relaxed it for up to 12 steps, towards 0.12 eV/Å. Atoms tagged 0 stayed where the potentials put them, and those tagged 2 moved as one body. The undoped stacks' and crystalline oxides' values were calculated beforehand in the DFT code, with the same PAW files. A threshold shift is the vacuum step of a blank, which is the same stack with a layer of HfO₂, less this stack's.", "check_against_measurements": "This method missed its check: for six elements, differences between mean shifts were 0.32 V off, where 0.25 was allowed and predicting no change gives 0.44. That supports a large change's direction, and not its size. The other quantities are unchecked. No measured shift was compared for Cs. No measured shift was compared for Pb.", "limits": "There is no silicon channel, gate metal or fixed charge, and the layer was put at the interface by hand. The potentials have no explicit long-range electrostatics. PET-MAD's energies favour large dipoles more than r²SCAN's do, so it probably exaggerates differences between layers. The slab's free faces can set its gap. The melt's height is fixed by an assumed volume for each oxide, which the added thickness mostly repeats.", "note": "This is one small glass. Its step scatters from glass to glass by 0.6 to 1.2 V, depending on the layer, so only the mean of many is a prediction. A state's shares are as the DFT code divides it among the atoms, and another division would give other shares.", "zero_of_the_shifts": "The blank only adds HfO₂ to HfO₂, which should shift nothing, yet its vacuum step lies 0.26 ± 0.05 V from that of the stack with no layer, for an unknown cause. So the zero of these shifts is unsure by about that much, and those from the blank were mostly more negative than the measured ones.", "threshold_shift_of_all_cells_V": {"mean": -1.32, "standard_error": 0.08, "cells": 127, "mean_from_the_stack_with_no_layer": -1.052}, "r2SCAN": {"vacuum_step_hafnia_less_silica_eV": 0.041, "slab_gap_eV": 3.051, "highest_filled_state_shares": {"O": 0.78, "Si": 0.01, "Hf": 0.03, "Pb": 0.19, "Cs": 0.0}, "lowest_empty_state_shares": {"O": 0.34, "Si": 0.0, "Hf": 0.03, "Pb": 0.59, "Cs": 0.03}, "threshold_shift_V": -1.143, "largest_force_left_eV_per_angstrom": 0.138, "dopants": {"Cs": {"effective_coordination_number": 9.21, "oxygen_bond_angstrom": 3.445, "share_of_its_oxygens_on_Si": 0.59, "share_of_its_oxygens_on_Hf": 0.45}, "Pb": {"effective_coordination_number": 3.51, "oxygen_bond_angstrom": 2.308, "share_of_its_oxygens_on_Si": 0.17, "share_of_its_oxygens_on_Hf": 0.83}}, "Si_O_Si_bridges": 46, "oxygens_on_one_Si": 4, "O_O_bonds": 0}, "structure_from_the_learned_potentials": {"cell_angstrom": [10.5, 10.5, 30.0], "elements": "O Si O Si O O Si Si O Si O Si O O O O Si O O O O Si Si O O O Si O O O O O Si O O O O Si O O O O Si O O Si Si Si O O O Si O O Si O O O O O O Si Si O O O O O Si Si Si Si O O O O O Hf O Hf O Hf O O O O Hf O O O Hf O O O Hf Hf O O O O O Hf O O O Hf O O O O O Hf Hf Hf Hf Hf Hf O O Hf O O O O Hf Hf O Hf O O Hf O Hf O O O O Hf Hf Hf O O O O Pb Pb Pb Pb O O Pb O Cs O O O O Pb Cs", "tags": "110001111000001110101000011001101010100010010100000011001001111111111100121211121111221212211211111221221222122112122122212212122222111122121211111111111111111", "positions_angstrom": [[2.471, 9.21, 13.237], [7.374, 2.517, 11.335], [5.775, 4.204, 5.646], [0.482, 7.724, 6.289], [7.397, 4.171, 7.656], [2.628, 3.679, 10.079], [5.54, 0.236, 10.929], [4.123, 9.171, 13.434], [7.405, 3.943, 12.083], [7.151, 4.893, 6.209], [1.87, 5.605, 8.524], [2.647, 4.184, 8.535], [4.549, 8.046, 6.547], [10.038, 4.964, 7.52], [7.238, 2.723, 9.748], [5.416, 6.085, 11.196], [5.723, 7.098, 9.987], [0.224, 9.252, 5.745], [7.263, 7.755, 9.985], [6.677, 8.81, 7.66], [6.023, 1.634, 11.64], [1.114, 0.074, 6.197], [10.056, 5.0, 5.889], [2.691, 8.866, 8.45], [0.391, 0.531, 7.565], [1.363, 5.142, 11.915], [1.902, 3.606, 11.548], [0.072, 7.45, 7.864], [1.223, 1.496, 5.416], [10.244, 6.07, 10.055], [0.239, 10.459, 12.182], [8.544, 4.627, 5.385], [3.432, 9.332, 9.788], [0.797, 4.043, 5.409], [2.829, 2.952, 12.632], [3.434, 2.932, 5.7], [6.835, 10.21, 10.045], [5.918, 7.465, 7.178], [4.088, 4.281, 7.799], [10.306, 6.548, 5.407], [4.631, 7.634, 13.285], [8.363, 1.619, 7.75], [0.286, 5.98, 8.545], [0.548, 2.657, 11.529], [2.669, 10.062, 6.25], [8.021, 5.092, 13.092], [9.507, 0.617, 8.373], [7.537, 9.067, 9.005], [5.611, 6.534, 8.47], [2.092, 7.518, 6.237], [8.942, 9.605, 8.478], [4.738, 3.371, 6.603], [8.642, 1.633, 11.908], [9.984, 1.04, 9.837], [7.131, 2.637, 8.14], [1.788, 3.089, 7.662], [2.44, 9.504, 17.082], [5.706, 2.26, 7.373], [6.842, 6.506, 6.241], [9.259, 4.782, 17.167], [4.257, 0.247, 9.911], [10.172, 1.322, 11.39], [5.312, 6.207, 12.855], [6.918, 6.302, 13.236], [4.555, 5.086, 13.664], [4.575, 8.244, 10.16], [5.018, 9.95, 12.28], [2.149, 9.431, 10.733], [1.327, 9.205, 12.072], [0.163, 6.193, 11.62], [1.808, 2.898, 6.025], [3.081, 8.616, 6.885], [8.913, 9.959, 17.086], [2.13, 9.044, 24.611], [5.892, 1.038, 16.622], [5.63, 9.042, 24.607], [9.12, 7.961, 20.724], [0.425, 6.899, 20.449], [0.477, 5.49, 19.064], [3.881, 2.645, 24.173], [2.106, 2.735, 20.873], [3.92, 1.531, 20.404], [9.094, 2.737, 20.719], [3.653, 5.505, 18.841], [3.883, 4.114, 22.782], [7.382, 4.113, 22.791], [3.938, 0.382, 16.559], [2.139, 6.602, 24.556], [0.356, 8.289, 18.889], [0.38, 4.117, 22.795], [7.38, 2.64, 24.178], [7.769, 7.903, 18.626], [5.607, 0.362, 21.011], [9.13, 6.6, 24.563], [4.002, 6.6, 20.504], [0.34, 1.634, 20.477], [5.564, 7.873, 20.151], [9.144, 1.927, 15.924], [2.152, 5.492, 21.007], [2.134, 3.793, 24.603], [7.384, 1.388, 22.592], [9.156, 9.374, 19.216], [3.889, 6.643, 22.597], [0.373, 1.391, 22.597], [0.371, 0.33, 18.807], [5.633, 5.232, 23.079], [0.378, 9.363, 22.797], [7.383, 6.641, 22.6], [7.42, 5.334, 18.96], [3.879, 9.363, 22.791], [9.128, 3.792, 24.611], [9.224, 4.194, 19.209], [2.084, 4.131, 19.431], [3.882, 7.894, 24.184], [2.03, 9.568, 19.092], [0.38, 7.896, 24.191], [9.13, 5.233, 23.087], [2.084, 0.204, 20.851], [5.632, 1.349, 24.543], [7.38, 7.893, 24.187], [3.879, 1.388, 22.591], [9.188, 0.186, 20.863], [7.382, 9.36, 22.793], [5.632, 6.599, 24.557], [7.771, 1.18, 17.175], [0.379, 2.645, 24.181], [5.65, 2.718, 20.166], [5.631, 10.476, 23.074], [0.382, 6.644, 22.605], [9.128, 9.044, 24.615], [2.129, 10.48, 23.08], [5.628, 3.791, 24.604], [7.386, 6.737, 20.436], [5.674, 5.512, 21.014], [0.429, 2.999, 18.897], [9.154, 5.462, 20.899], [2.129, 1.353, 24.548], [9.129, 10.48, 23.081], [7.304, 1.567, 20.469], [2.133, 5.233, 23.081], [2.443, 7.941, 20.216], [9.126, 1.35, 24.554], [3.842, 0.189, 18.816], [7.347, 0.108, 18.994], [10.181, 3.809, 15.461], [5.375, 3.881, 18.294], [4.477, 2.816, 13.967], [5.793, 9.049, 18.36], [0.548, 7.756, 12.041], [3.461, 2.8, 18.748], [0.368, 0.331, 16.333], [4.427, 9.722, 14.897], [7.969, 9.232, 13.513], [7.86, 2.604, 18.547], [3.064, 1.82, 15.721], [8.321, 4.503, 14.528], [9.348, 5.817, 12.472], [7.683, 6.2, 16.882], [2.825, 6.68, 15.968]]}, "structure_after_r2SCAN": {"cell_angstrom": [10.5, 10.5, 30.0], "elements": "O Si O Si O O Si Si O Si O Si O O O O Si O O O O Si Si O O O Si O O O O O Si O O O O Si O O O O Si O O Si Si Si O O O Si O O Si O O O O O O Si Si O O O O O Si Si Si Si O O O O O Hf O Hf O Hf O O O O Hf O O O Hf O O O Hf Hf O O O O O Hf O O O Hf O O O O O Hf Hf Hf Hf Hf Hf O O Hf O O O O Hf Hf O Hf O O Hf O Hf O O O O Hf Hf Hf O O O O Pb Pb Pb Pb O O Pb O Cs O O O O Pb Cs", "tags": "110001111000001110101000011001101010100010010100000011001001111111111100121211121111221212211211111221221222122112122122212212122222111122121211111111111111111", "positions_angstrom": [[2.563, 9.252, 13.266], [7.417, 2.515, 11.309], [5.775, 4.204, 5.646], [0.482, 7.724, 6.289], [7.397, 4.171, 7.656], [2.656, 3.675, 10.072], [5.557, 0.258, 10.853], [4.238, 9.218, 13.402], [7.454, 3.968, 11.992], [7.151, 4.893, 6.209], [1.87, 5.605, 8.524], [2.647, 4.184, 8.535], [4.549, 8.046, 6.547], [10.038, 4.964, 7.52], [7.275, 2.736, 9.728], [5.472, 6.108, 11.22], [5.745, 7.099, 9.991], [0.224, 9.252, 5.745], [7.28, 7.759, 9.976], [6.677, 8.81, 7.66], [6.059, 1.639, 11.572], [1.114, 0.074, 6.197], [10.056, 5.0, 5.889], [2.691, 8.866, 8.45], [0.391, 0.531, 7.565], [1.39, 5.132, 11.901], [1.947, 3.599, 11.555], [0.072, 7.45, 7.864], [1.223, 1.496, 5.416], [10.268, 6.085, 10.059], [0.301, 10.458, 12.171], [8.544, 4.627, 5.385], [3.467, 9.343, 9.769], [0.797, 4.043, 5.409], [2.86, 2.956, 12.654], [3.434, 2.932, 5.7], [6.858, 10.236, 9.991], [5.918, 7.465, 7.178], [4.088, 4.281, 7.799], [10.306, 6.548, 5.407], [4.737, 7.676, 13.278], [8.363, 1.619, 7.75], [0.286, 5.98, 8.545], [0.589, 2.647, 11.498], [2.669, 10.062, 6.25], [8.081, 5.057, 13.052], [9.507, 0.617, 8.373], [7.537, 9.067, 9.005], [5.611, 6.534, 8.47], [2.092, 7.518, 6.237], [8.942, 9.605, 8.478], [4.738, 3.371, 6.603], [8.683, 1.638, 11.892], [10.002, 1.028, 9.83], [7.131, 2.637, 8.14], [1.788, 3.089, 7.662], [3.054, 9.475, 16.831], [5.706, 2.26, 7.373], [6.842, 6.506, 6.241], [10.154, 4.234, 16.743], [4.295, 0.261, 9.805], [10.216, 1.308, 11.382], [5.362, 6.219, 12.885], [6.966, 6.227, 13.298], [4.544, 5.12, 13.659], [4.593, 8.237, 10.113], [5.017, 9.937, 12.14], [2.222, 9.455, 10.754], [1.411, 9.216, 12.099], [0.211, 6.211, 11.623], [1.808, 2.898, 6.025], [3.081, 8.616, 6.885], [9.824, 9.568, 16.796], [3.055, 8.476, 24.283], [6.553, 0.616, 16.464], [6.555, 8.474, 24.279], [10.05, 7.413, 20.425], [1.325, 6.297, 20.105], [1.439, 4.893, 18.672], [4.806, 2.076, 23.845], [3.06, 2.155, 20.488], [4.875, 0.888, 20.105], [10.008, 2.222, 20.368], [4.597, 4.785, 18.532], [4.808, 3.546, 22.454], [8.307, 3.545, 22.463], [4.54, 0.449, 16.566], [3.064, 6.033, 24.227], [1.244, 7.715, 18.546], [1.304, 3.549, 22.466], [8.304, 2.072, 23.85], [8.693, 7.357, 18.336], [6.542, -0.204, 20.704], [10.054, 6.032, 24.234], [4.912, 5.974, 20.176], [1.217, 1.105, 20.197], [6.44, 7.262, 19.742], [9.343, 1.427, 15.276], [3.057, 4.874, 20.65], [3.058, 3.225, 24.275], [8.309, 0.82, 22.263], [10.026, 8.833, 18.911], [4.813, 6.074, 22.269], [1.297, 0.823, 22.268], [1.202, -0.235, 18.64], [6.558, 4.663, 22.751], [1.302, 8.794, 22.469], [8.308, 6.072, 22.272], [8.332, 4.756, 18.62], [4.804, 8.794, 22.462], [10.053, 3.223, 24.283], [10.154, 3.641, 18.806], [3.017, 3.496, 19.034], [4.806, 7.325, 23.856], [2.884, 9.023, 18.849], [1.305, 7.328, 23.862], [10.055, 4.664, 22.759], [2.99, -0.382, 20.562], [6.556, 0.78, 24.215], [8.305, 7.324, 23.859], [4.804, 0.819, 22.263], [10.032, -0.342, 20.57], [8.307, 8.792, 22.465], [6.556, 6.03, 24.228], [8.494, 0.647, 16.848], [1.303, 2.076, 23.853], [6.535, 2.132, 19.801], [6.556, 9.908, 22.746], [1.307, 6.075, 22.277], [10.053, 8.475, 24.287], [3.053, 9.911, 22.752], [6.552, 3.222, 24.276], [8.298, 6.185, 20.099], [6.607, 4.939, 20.681], [1.34, 2.381, 18.503], [10.108, 4.91, 20.51], [3.053, 0.784, 24.22], [10.053, 9.912, 22.753], [8.227, 0.992, 20.153], [3.058, 4.665, 22.753], [3.365, 7.311, 19.804], [10.051, 0.781, 24.226], [4.789, -0.56, 18.613], [8.178, -0.477, 18.699], [10.428, 3.24, 14.773], [6.357, 3.327, 17.934], [4.68, 2.82, 13.836], [6.626, 8.483, 17.953], [0.652, 7.753, 12.055], [4.348, 1.962, 18.264], [1.234, 0.31, 16.319], [4.76, 9.893, 14.727], [7.906, 9.408, 13.687], [8.806, 2.035, 18.195], [3.645, 1.912, 15.656], [8.472, 4.311, 14.395], [9.387, 5.85, 12.465], [8.566, 5.73, 16.569], [2.681, 6.241, 15.974]]}, "run_times": ["melt and quench of 2 cells with the learned potential PET-MAD, 64 runs (159 atoms): 3,173 to 6,071 s each on 4 vCPUs (AMD EPYC).", "r²SCAN relaxation, 127 runs (159 atoms): 117 to 1,198 s each on 16 vCPUs (AMD EPYC, Intel Xeon).", "HSE06 single point, 4 runs (159 atoms): 474 to 796 s each on 16 vCPUs (AMD EPYC, Intel Xeon)."]}